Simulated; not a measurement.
{"formula": "V6Ru5Pt", "space_group": "Immm", "property": "plasma frequency and Fermi velocity", "method": {"name": "r²SCAN", "program": "The DFT code and BoltzTraP2 26.3.1", "known_error": "In our tests on 28 metals, its plasma frequencies missed the measured ones by 13% in the median and were mostly too high, most of all in the magnets Fe and FeSn, at 1.7 and 2.6 times the measured."}, "notes": ["BoltzTraP2 interpolated the bands from 10774 irreducible k-points. The sums over the Fermi surface are at 300 K, without spin–orbit coupling. The plasma frequency is Drude's, unscreened. All electrons are taken to have one mean free path λ, which isn't calculated. Correlations that make electrons heavier are left out.", "These are the figures of the magnetic order that is given, and can change much with that order.", "The remaining notes are on the crystal's structure and ground state.", "r²SCAN can give a metal moments that are too large, or that the real one lacks, and can choose the wrong order."], "structure": {"cell": {"a": 4.232, "b": 6.117, "c": 12.691}, "sites": [["V", "4g", 0, 0.2388, 0], ["V", "8l", 0, 0.2556, 0.3318], ["Ru", "2b", 0, 0.5, 0.5], ["Ru", "4i", 0, 0, 0.1705], ["Ru", "4j", 0.5, 0, 0.3358], ["Pt", "2c", 0.5, 0.5, 0]], "relaxed_in": "r²SCAN", "starting_structure": "a calculated one from the Alexandria database"}, "values": {"plasma_frequency_eV": 4.35, "rms_fermi_velocity_1e5_m_per_s": 3.19, "resistivity_times_mean_free_path_1e-16_ohm_m2": 9.49, "lowest_plasma_frequency_eV": 4.3, "highest_plasma_frequency_eV": 4.39, "resistivity_times_mean_free_path_along_best_axis_1e-16_ohm_m2": 8.91, "resistivity_times_mean_free_path_along_worst_axis_1e-16_ohm_m2": 9.96, "spin_polarisation_of_current_percent": 18}, "ground_state": {"method": "r²SCAN", "program": "dft", "energy_above_hull_meV_per_atom": 84, "magnetic_order": "ferromagnetic"}, "notes_on_the_results": {"notes": ["The plasma frequency is 4.39 eV along a, 4.37 along b and 4.30 along c, with a root mean square of 4.35.", "The resistivity times λ is 8.91 × 10⁻¹⁶ Ω m² along a, 9.67 along b and 9.96 along c, with a harmonic mean of 9.49.", "The mean plasma frequency is 3.35 eV for the majority spin and 2.78 eV for the minority spin, which add in squares. In these sums the two spins have 0.80 and 0.18 states per eV and atom, with root-mean-square velocities of 2.71 and 4.76 × 10⁵ m/s. With one relaxation time, the current's spin polarisation is 18%, in favour of the majority spin."]}, "run_times": {"this_property": ["r²SCAN single point with band energies, 50 runs (12 atoms, 540 k-points, spin-polarised): from 1.7 min (bands at 93 k-points) to 9.6 min (bands at 407 k-points) on 4 vCPUs (Intel Xeon), summing to 2.8 h.", "BoltzTraP2, band interpolation and Boltzmann transport, 4 runs (12 atoms, 23 bands): from 9 s (93 irreducible k-points) to 23 s (1,455 irreducible k-points) on 4 vCPUs, summing to 56 s.", "BoltzTraP2, band interpolation and Boltzmann transport, 2 runs (12 atoms, 23 bands): 66 s (4,063 irreducible k-points) and 7.4 min (10,774 irreducible k-points) on 32 vCPUs.", "Together these used 16 vCPU-hours."]}}